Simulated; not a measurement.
{"series": "F at the O vacancy of amorphous InGaZnO₄ in a stack of amorphous SiO₂ on amorphous InGaZnO₄, by its depth at interface 1, amorphous InGaZnO₄ under amorphous SiO₂", "what_changes": "its depth, and with it the local bonds and strain, which differ from site to site", "about": "These values are gathered from the members' own records, and the series may have further members that aren't given here. A pair of members is compared in the methods that have both. The methods disagree on it if two put it in opposite orders, each by more than any stated margin, and it's otherwise too close to tell if one is within that margin. Signs are counted likewise. A percentage is null where the mean size is within the margin. Agreement between methods doesn't show that they're right.", "quantities": [{"quantity": "the binding energy against the free atoms or radicals, in eV, with the Fermi level at mid-gap in amorphous InGaZnO₄", "methods_and_checks": ["Plane-wave PAW DFT, with waves that fade out about a cutoff of 510 eV and end at 561, the one k-point (¼, ¼, ¼) and 0.01 eV of Gaussian smearing. The meta-GGA r²SCAN and the screened hybrid HSE06 each relaxed all the atoms, at a fixed lattice. The learned potential PET-MAD proposed the forms. Each defect is in its lowest held charge, and a group such as OH is whole unless a note says otherwise. A layer's band edges are calculated apart, in the same functional on a k-mesh, and lined up by the potential at its inner atoms. They are the bulk material's, and lack a thin layer's confinement, though a monolayer's are those of the lone sheet. A crystal's have r²SCAN's shift from spin–orbit coupling, which nothing else has, and a glass's lie in the tails of its bands. Against 10 measured activation energies of H₂'s reaction with dangling bonds and of the H's loss, with zero-point terms, HSE06 was 0.35 eV off on average (16% of their size). That missed our marks, but beat predicting no change between like cases. The others' mean misses were: HISS 0.36 eV (17%), r²SCAN 0.39 eV (18%). At the Si and Ge of a channel, its barriers counted from H₂ in the gas were on average 0.33 eV too low (21%), and its energies to free an H atom 0.48 eV too high (18%). Some of the measured barriers count from H₂ dissolved in the oxide, which could move that first error by 0.1 eV (6%) either way. Those are all in Si, SiGe, SiC or SiO₂, and no other material's, passivant's or step's energy was checked. r²SCAN's anharmonic X–H stretches were on average 2.6% from 12 measured ones, some of them on free surfaces. That failed our check, as it did no better between like cases than predicting no change. Against 10 measured levels of dangling bonds at Si and SiC under SiO₂, HSE06 was 0.58 eV off on average (28% of the gap). That failed our check, as it did no better between like cases than predicting no change. On Si its +1/0 levels were on average 0.31 eV too low (28%), and its 0/−1 levels 0.13 eV too high (12%). On SiC those of a C adatom over a second-layer C, which may not be the measured centre, were 2.01 eV too high (62%). Against 46 measured levels of main-group defects in bulk crystals, placed in the middle of such stacks' channels, HSE06 gave a value for 43, and was 0.13 eV off on average (7% of the gap). That missed our marks, but beat predicting no change between like cases. Against 24 measured levels of transition metals placed likewise, HSE06 was 0.18 eV off on average (13% of the gap). That passed our check. Against 9 measured levels in insulators, which are less surely assigned, HSE06 gave a value for 7, and was 0.54 eV off on average (8% of the insulator's calculated gap), mostly too low. That missed our marks, but beat predicting no change between like cases. Against 36 measured valence offsets at insulators, HSE06 was 0.73 eV off on average (36% of their size), mostly too low. That missed our marks, but beat predicting no change between like cases. HSE06's isotropic hyperfine couplings were a median of 22% from 9 measured ones. That missed our marks, but beat predicting no change between like cases. For amorphous SiO₂ on amorphous InGaZnO₄, the HSE06 barrier for holes from amorphous InGaZnO₄ into amorphous SiO₂, as a mean over its interfaces, is 0.81 eV (51%) under one laboratory's measurement."], "members": [{"member": "at a depth of 1.3 Å (O123, which was bonded to two In and one Ga)", "note": "At mid-gap HSE06 has the charge +2 when bare, and +1 with the passivant. Bare: In charge +1 the atoms ended in different forms in HSE06 and r²SCAN, so part of their difference is one of structure.", "HSE06": 4.0, "HISS": 4.1, "r²SCAN": 4.57}, {"member": "at a depth of 2.2 Å (O130, which was bonded to one Ga, one In and one Zn)", "note": "At mid-gap HSE06 has the charge +2 when bare, and +1 with the passivant.", "HSE06": 4.32, "HISS": 4.3, "r²SCAN": 5.06}, {"member": "at a depth of 3.3 Å (O178, which was bonded to two Zn, one Ga and one In)", "note": "At mid-gap HSE06 has the charge +2 when bare, and +1 with the passivant. Bare: In HSE06 these atoms have left their sites in the clean stack, by up to 3.6 Å: in charge 0, Ga11 and Zn41. The energies and levels of such a charge include that rearrangement. Bare: In charge +1 the atoms ended in different forms in HSE06 and r²SCAN, so part of their difference is one of structure. Bare: In HSE06's charge +2 and +1 the stack has rebonded well beyond the defect, and an atom over 5 Å away has moved by over 1 Å. Its energy and levels include that rearrangement.", "HSE06": 3.39, "HISS": 3.45, "r²SCAN": 4.12}, {"member": "at a depth of 6.4 Å (O231, which was bonded to one Ga, one In and one Zn)", "note": "At mid-gap HSE06 has the charge +2 when bare, and +1 with the passivant. Bare: In r²SCAN charge +2 lies 0.51 eV lower, by its relaxation alone, once the defect has moved to a site nearby, which isn't counted here. ", "HSE06": 4.2, "HISS": 4.35, "r²SCAN": 4.85}], "agreement": {"margin": 0.05, "all methods": {"on_each_member's_sign": {"agree": 4, "disagree": 0}, "on_each_pair's_order": {"agree": 5, "disagree": 0, "too_close_to_tell": 1}}, "HISS against HSE06": {"on_each_member's_sign": {"agree": 4, "disagree": 0}, "on_each_pair's_order": {"agree": 5, "disagree": 0, "too_close_to_tell": 1}, "mean_difference": 0.0725, "mean_absolute_difference_as_percent_of_the_mean_size": 2.1, "mean_absolute_difference_in_changes_between_members_as_percent_of_their_mean_size": 18.4}, "r²SCAN against HSE06": {"on_each_member's_sign": {"agree": 4, "disagree": 0}, "on_each_pair's_order": {"agree": 6, "disagree": 0}, "mean_difference": 0.672, "mean_absolute_difference_as_percent_of_the_mean_size": 16.9, "mean_absolute_difference_in_changes_between_members_as_percent_of_their_mean_size": 19.7}}}, {"quantity": "the energy that passivation takes up, in eV, with atoms exchanged with their elements and the Fermi level at mid-gap in amorphous InGaZnO₄", "methods_and_checks": ["Plane-wave PAW DFT, with waves that fade out about a cutoff of 510 eV and end at 561, the one k-point (¼, ¼, ¼) and 0.01 eV of Gaussian smearing. The meta-GGA r²SCAN and the screened hybrid HSE06 each relaxed all the atoms, at a fixed lattice. The learned potential PET-MAD proposed the forms. Each defect is in its lowest held charge, and a group such as OH is whole unless a note says otherwise. A layer's band edges are calculated apart, in the same functional on a k-mesh, and lined up by the potential at its inner atoms. They are the bulk material's, and lack a thin layer's confinement, though a monolayer's are those of the lone sheet. A crystal's have r²SCAN's shift from spin–orbit coupling, which nothing else has, and a glass's lie in the tails of its bands. Against 10 measured activation energies of H₂'s reaction with dangling bonds and of the H's loss, with zero-point terms, HSE06 was 0.35 eV off on average (16% of their size). That missed our marks, but beat predicting no change between like cases. The others' mean misses were: HISS 0.36 eV (17%), r²SCAN 0.39 eV (18%). At the Si and Ge of a channel, its barriers counted from H₂ in the gas were on average 0.33 eV too low (21%), and its energies to free an H atom 0.48 eV too high (18%). Some of the measured barriers count from H₂ dissolved in the oxide, which could move that first error by 0.1 eV (6%) either way. Those are all in Si, SiGe, SiC or SiO₂, and no other material's, passivant's or step's energy was checked. r²SCAN's anharmonic X–H stretches were on average 2.6% from 12 measured ones, some of them on free surfaces. That failed our check, as it did no better between like cases than predicting no change. Against 10 measured levels of dangling bonds at Si and SiC under SiO₂, HSE06 was 0.58 eV off on average (28% of the gap). That failed our check, as it did no better between like cases than predicting no change. On Si its +1/0 levels were on average 0.31 eV too low (28%), and its 0/−1 levels 0.13 eV too high (12%). On SiC those of a C adatom over a second-layer C, which may not be the measured centre, were 2.01 eV too high (62%). Against 46 measured levels of main-group defects in bulk crystals, placed in the middle of such stacks' channels, HSE06 gave a value for 43, and was 0.13 eV off on average (7% of the gap). That missed our marks, but beat predicting no change between like cases. Against 24 measured levels of transition metals placed likewise, HSE06 was 0.18 eV off on average (13% of the gap). That passed our check. Against 9 measured levels in insulators, which are less surely assigned, HSE06 gave a value for 7, and was 0.54 eV off on average (8% of the insulator's calculated gap), mostly too low. That missed our marks, but beat predicting no change between like cases. Against 36 measured valence offsets at insulators, HSE06 was 0.73 eV off on average (36% of their size), mostly too low. That missed our marks, but beat predicting no change between like cases. HSE06's isotropic hyperfine couplings were a median of 22% from 9 measured ones. That missed our marks, but beat predicting no change between like cases. For amorphous SiO₂ on amorphous InGaZnO₄, the HSE06 barrier for holes from amorphous InGaZnO₄ into amorphous SiO₂, as a mean over its interfaces, is 0.81 eV (51%) under one laboratory's measurement."], "members": [{"member": "at a depth of 1.3 Å (O123, which was bonded to two In and one Ga)", "note": "At mid-gap HSE06 has the charge +2 when bare, and +1 with the passivant. Bare: In charge +1 the atoms ended in different forms in HSE06 and r²SCAN, so part of their difference is one of structure.", "HSE06": -3.22, "HISS": -3.45, "r²SCAN": -3.72}, {"member": "at a depth of 2.2 Å (O130, which was bonded to one Ga, one In and one Zn)", "note": "At mid-gap HSE06 has the charge +2 when bare, and +1 with the passivant.", "HSE06": -3.54, "HISS": -3.65, "r²SCAN": -4.21}, {"member": "at a depth of 3.3 Å (O178, which was bonded to two Zn, one Ga and one In)", "note": "At mid-gap HSE06 has the charge +2 when bare, and +1 with the passivant. Bare: In HSE06 these atoms have left their sites in the clean stack, by up to 3.6 Å: in charge 0, Ga11 and Zn41. The energies and levels of such a charge include that rearrangement. Bare: In charge +1 the atoms ended in different forms in HSE06 and r²SCAN, so part of their difference is one of structure. Bare: In HSE06's charge +2 and +1 the stack has rebonded well beyond the defect, and an atom over 5 Å away has moved by over 1 Å. Its energy and levels include that rearrangement.", "HSE06": -2.61, "HISS": -2.8, "r²SCAN": -3.26}, {"member": "at a depth of 6.4 Å (O231, which was bonded to one Ga, one In and one Zn)", "note": "At mid-gap HSE06 has the charge +2 when bare, and +1 with the passivant. Bare: In r²SCAN charge +2 lies 0.51 eV lower, by its relaxation alone, once the defect has moved to a site nearby, which isn't counted here. ", "HSE06": -3.42, "HISS": -3.71, "r²SCAN": -4.0}], "agreement": {"margin": 0.05, "all methods": {"on_each_member's_sign": {"agree": 4, "disagree": 0}, "on_each_pair's_order": {"agree": 5, "disagree": 1}}, "HISS against HSE06": {"on_each_member's_sign": {"agree": 4, "disagree": 0}, "on_each_pair's_order": {"agree": 5, "disagree": 1}, "mean_difference": -0.205, "mean_absolute_difference_as_percent_of_the_mean_size": 6.4, "mean_absolute_difference_in_changes_between_members_as_percent_of_their_mean_size": 19.4}, "r²SCAN against HSE06": {"on_each_member's_sign": {"agree": 4, "disagree": 0}, "on_each_pair's_order": {"agree": 6, "disagree": 0}, "mean_difference": -0.6, "mean_absolute_difference_as_percent_of_the_mean_size": 18.8, "mean_absolute_difference_in_changes_between_members_as_percent_of_their_mean_size": 19.4}}}]}